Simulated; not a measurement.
{"material": "amorphous SiO₂/largely crystalline HfO₂ with an oxide layer of 75% Ta and 25% Ga", "family": "dipole layers between amorphous silica and largely crystalline hafnia", "design": {"dopant": "Ga", "codopant": "Ta", "share": 75}, "added_cations_1e14_per_cm2": {"Ga": 1.81, "Ta": 5.44}, "method": "Learned potentials made this structure. NEP89 quenched the two films, and PET-MAD relaxed them, and then, with every mass set to 25 u, melted the middle of the stack at 5000 K, held it at 3200 K for 4.5 ps, cooled it to 1400 K in 9 ps and then to 100 K, and relaxed it. r²SCAN at 500 eV (PAW, Γ point, dipole correction) then relaxed it for up to 12 steps, towards 0.12 eV/Å. Atoms tagged 0 stayed where the potentials put them, and those tagged 2 moved as one body. The undoped stacks' and crystalline oxides' values were calculated beforehand in the DFT code, with the same PAW files. A threshold shift is the vacuum step of a blank, which is the same stack with a layer of HfO₂, less this stack's.", "check_against_measurements": "This method missed its check: for six elements, differences between mean shifts were 0.32 V off, where 0.25 was allowed and predicting no change gives 0.44. That supports a large change's direction, and not its size. The other quantities are unchecked. No measured shift was compared for Ga.", "limits": "There is no silicon channel, gate metal or fixed charge, and the layer was put at the interface by hand. The potentials have no explicit long-range electrostatics. PET-MAD's energies favour large dipoles more than r²SCAN's do, so it probably exaggerates differences between layers. The slab's free faces can set its gap. The melt's height is fixed by an assumed volume for each oxide, which the added thickness mostly repeats.", "note": "This is one small glass. Its step scatters from glass to glass by 0.6 to 1.2 V, depending on the layer, so only the mean of many is a prediction. A state's shares are as the DFT code divides it among the atoms, and another division would give other shares.", "zero_of_the_shifts": "The blank only adds HfO₂ to HfO₂, which should shift nothing, yet its vacuum step lies 0.26 ± 0.05 V from that of the stack with no layer, for an unknown cause. So the zero of these shifts is unsure by about that much, and those from the blank were mostly more negative than the measured ones. This layer's mean shift is negative from the blank and positive from the stack with no layer, so the calculation doesn't show which way it moves a threshold.", "threshold_shift_of_all_cells_V": {"mean": -0.124, "standard_error": 0.075, "cells": 127, "mean_from_the_stack_with_no_layer": 0.145}, "r2SCAN": {"vacuum_step_hafnia_less_silica_eV": -2.437, "slab_gap_eV": 3.66, "highest_filled_state_shares": {"O": 0.95, "Si": 0.03, "Hf": 0.0, "Ga": 0.01, "Ta": 0.0}, "lowest_empty_state_shares": {"O": 0.36, "Si": 0.01, "Hf": 0.08, "Ga": 0.02, "Ta": 0.53}, "threshold_shift_V": 1.085, "largest_force_left_eV_per_angstrom": 0.112, "dopants": {"Ga": {"effective_coordination_number": 4.47, "oxygen_bond_angstrom": 1.893, "share_of_its_oxygens_on_Si": 0.33, "share_of_its_oxygens_on_Hf": 0.22}, "Ta": {"effective_coordination_number": 4.7, "oxygen_bond_angstrom": 1.915, "share_of_its_oxygens_on_Si": 0.21, "share_of_its_oxygens_on_Hf": 0.58}}, "Si_O_Si_bridges": 44, "oxygens_on_one_Si": 8, "O_O_bonds": 0}, "structure_from_the_learned_potentials": {"cell_angstrom": [10.5, 10.5, 29.0], "elements": "O O O O Si O O Si O Si O Si O O O O O Si Si O O Si Si Si O Si O O O Si O O O Si Si O O O Si O Si O O Si O Si O O Si O O O O O Si O O O O O O Si O Si Si O O O Si O O Si O O Hf O O O O O Hf O Hf Hf O O O Hf Hf O Hf Hf O O Hf Hf O O O O O O O O O Hf O O Hf Hf O O O O O O O Hf O O O Hf Hf Hf O Hf Hf O O O Hf O O O Hf O O O Hf O Hf O Hf O O Ga O O O O O O Ga O O Ta O O O O Ta Ta O Ta O Ta Ta O O O", "tags": "11101010110011101010101001111111010100000111000000000001100111001111000111221212221211212222211111112212122121221211212111211122221221122111212211111111111111111111111111", "positions_angstrom": [[2.89, 5.198, 11.5], [7.762, 8.226, 9.65], [1.694, 2.738, 11.801], [5.884, 2.443, 5.355], [5.123, 9.801, 12.503], [0.564, 1.267, 5.27], [9.758, 1.873, 11.778], [8.22, 1.629, 8.156], [9.124, 6.101, 9.023], [3.095, 5.872, 10.05], [4.979, 0.571, 7.121], [3.121, 4.092, 7.538], [7.734, 0.181, 11.084], [0.6, 1.802, 9.598], [1.231, 8.741, 12.51], [8.508, 2.124, 5.116], [0.491, 8.815, 9.91], [9.2, 8.319, 5.733], [1.596, 8.21, 8.872], [8.0, 7.351, 5.127], [5.637, 1.117, 9.564], [5.835, 0.018, 8.374], [7.707, 9.058, 11.075], [1.862, 1.843, 8.633], [3.276, 1.653, 5.487], [4.298, 8.005, 8.838], [8.342, 2.173, 9.658], [3.412, 4.728, 8.98], [0.015, 6.634, 11.313], [0.096, 8.236, 11.409], [8.193, 5.318, 11.248], [1.84, 6.677, 9.388], [7.012, 6.582, 7.404], [9.569, 5.56, 10.498], [3.934, 6.487, 6.025], [3.019, 8.963, 9.116], [9.583, 1.3, 7.352], [5.411, 6.386, 5.331], [4.66, 1.943, 6.305], [0.157, 7.94, 5.083], [6.974, 6.236, 5.802], [2.188, 8.38, 15.072], [3.147, 1.701, 9.556], [0.347, 2.7, 10.918], [1.915, 0.639, 7.541], [9.534, 1.0, 5.749], [1.792, 3.168, 7.67], [2.84, 7.321, 5.166], [8.152, 7.243, 8.364], [7.395, 0.229, 7.967], [2.162, 9.77, 5.28], [4.149, 7.168, 7.467], [7.429, 4.682, 5.484], [3.195, 5.057, 6.25], [1.643, 8.293, 5.663], [7.399, 2.679, 12.217], [4.356, 6.928, 10.055], [9.048, 9.944, 5.482], [7.467, 2.858, 7.397], [6.263, 8.809, 11.858], [4.462, 2.829, 11.456], [8.228, 1.718, 11.221], [4.41, 3.12, 7.394], [1.981, 0.748, 5.896], [4.397, 1.503, 10.52], [10.459, 4.194, 10.433], [5.543, 8.998, 8.724], [4.278, 0.189, 11.454], [7.337, 3.072, 5.789], [9.196, 7.953, 7.336], [1.437, 8.235, 7.26], [2.3, 9.253, 13.623], [3.855, 9.022, 13.224], [0.548, 8.151, 20.143], [2.166, 0.353, 23.489], [0.414, 6.751, 23.913], [9.733, 10.202, 15.538], [2.17, 9.599, 21.904], [6.746, 5.343, 16.514], [5.667, 9.607, 21.901], [9.165, 0.354, 23.487], [5.667, 7.08, 22.102], [9.264, 9.074, 19.617], [5.666, 0.356, 23.485], [5.856, 6.228, 19.338], [7.491, 8.32, 16.266], [5.666, 1.83, 22.095], [4.136, 8.409, 16.488], [7.418, 8.193, 22.385], [7.417, 4.311, 23.858], [5.666, 5.606, 23.49], [0.418, 2.939, 22.387], [3.918, 4.31, 23.861], [0.489, 2.928, 20.226], [7.112, 6.801, 17.883], [0.65, 1.826, 18.318], [7.823, 4.779, 18.544], [2.167, 3.224, 18.235], [0.664, 2.555, 16.162], [5.238, 0.612, 19.014], [0.416, 4.309, 23.858], [9.167, 7.075, 22.092], [9.212, 2.548, 18.217], [7.42, 6.753, 23.912], [7.38, 8.604, 20.277], [7.417, 2.943, 22.384], [2.166, 7.072, 22.098], [9.803, 4.485, 13.529], [3.915, 8.191, 22.388], [9.152, 3.862, 19.759], [7.417, 9.561, 23.86], [0.415, 9.558, 23.855], [7.364, 3.113, 20.369], [2.167, 1.822, 22.097], [8.224, 10.177, 18.241], [3.822, 8.63, 20.257], [3.914, 6.752, 23.917], [5.865, 4.355, 19.775], [9.168, 1.825, 22.097], [7.006, 1.114, 16.122], [3.957, 3.483, 20.135], [2.026, 4.477, 19.761], [3.916, 2.942, 22.386], [7.414, 3.36, 16.954], [1.543, 0.514, 17.003], [2.066, 9.538, 19.644], [2.166, 5.602, 23.49], [5.666, 4.358, 21.903], [3.916, 1.502, 23.913], [3.918, 9.56, 23.862], [3.978, 2.053, 18.424], [7.415, 1.504, 23.91], [9.164, 9.602, 21.902], [2.473, 8.714, 17.693], [5.584, 9.364, 19.711], [9.167, 4.352, 21.9], [0.416, 1.5, 23.916], [3.744, 1.93, 16.401], [0.536, 6.705, 18.1], [5.624, 3.25, 18.107], [9.166, 5.605, 23.484], [8.917, 7.249, 18.644], [0.417, 8.188, 22.384], [2.169, 4.351, 21.905], [3.794, 2.013, 13.902], [8.12, 4.313, 12.721], [4.652, 10.141, 15.802], [1.826, 3.627, 14.264], [10.461, 8.559, 17.35], [2.343, 6.104, 18.745], [0.162, 0.08, 19.354], [5.95, 3.239, 15.33], [2.214, 1.974, 15.191], [4.18, 4.74, 13.8], [8.876, 3.692, 15.759], [5.187, 1.361, 15.047], [4.826, 6.84, 15.514], [1.785, 0.158, 14.362], [0.07, 5.274, 19.429], [5.53, 8.346, 17.938], [0.981, 9.546, 16.141], [5.634, 5.217, 14.865], [9.104, 8.718, 11.852], [0.102, 4.198, 15.183], [2.554, 0.918, 19.349], [8.072, 10.038, 16.432], [3.155, 3.638, 12.606], [5.848, 0.293, 13.587], [0.383, 5.69, 16.365], [6.967, 5.422, 13.685]]}, "structure_after_r2SCAN": {"cell_angstrom": [10.5, 10.5, 29.0], "elements": "O O O O Si O O Si O Si O Si O O O O O Si Si O O Si Si Si O Si O O O Si O O O Si Si O O O Si O Si O O Si O Si O O Si O O O O O Si O O O O O O Si O Si Si O O O Si O O Si O O Hf O O O O O Hf O Hf Hf O O O Hf Hf O Hf Hf O O Hf Hf O O O O O O O O O Hf O O Hf Hf O O O O O O O Hf O O O Hf Hf Hf O Hf Hf O O O Hf O O O Hf O O O Hf O Hf O Hf O O Ga O O O O O O Ga O O Ta O O O O Ta Ta O Ta O Ta Ta O O O", "tags": "11101010110011101010101001111111010100000111000000000001100111001111000111221212221211212222211111112212122121221211212111211122221221122111212211111111111111111111111111", "positions_angstrom": [[2.882, 5.077, 11.512], [7.717, 8.183, 9.631], [1.587, 2.636, 11.731], [5.884, 2.443, 5.355], [5.012, 9.607, 12.421], [0.564, 1.267, 5.27], [9.688, 1.726, 11.758], [8.22, 1.629, 8.156], [9.09, 6.059, 8.998], [3.088, 5.818, 10.077], [4.979, 0.571, 7.121], [3.121, 4.092, 7.538], [7.654, 0.062, 11.072], [0.567, 1.72, 9.551], [1.146, 8.502, 12.456], [8.508, 2.124, 5.116], [0.393, 8.692, 9.883], [9.2, 8.319, 5.733], [1.558, 8.142, 8.873], [8.0, 7.351, 5.127], [5.627, 1.107, 9.577], [5.835, 0.018, 8.374], [7.64, 8.948, 11.072], [1.862, 1.843, 8.633], [3.276, 1.653, 5.487], [4.267, 7.985, 8.855], [8.313, 2.112, 9.675], [3.42, 4.704, 8.987], [-0.097, 6.48, 11.298], [-0.004, 8.078, 11.364], [8.063, 5.209, 11.187], [1.819, 6.615, 9.418], [7.012, 6.582, 7.404], [9.454, 5.443, 10.455], [3.934, 6.487, 6.025], [2.966, 8.909, 9.156], [9.583, 1.3, 7.352], [5.411, 6.386, 5.331], [4.66, 1.943, 6.305], [0.157, 7.94, 5.083], [6.974, 6.236, 5.802], [2.095, 8.008, 14.976], [3.13, 1.697, 9.572], [0.23, 2.58, 10.866], [1.915, 0.639, 7.541], [9.534, 1.0, 5.749], [1.792, 3.168, 7.67], [2.84, 7.321, 5.166], [8.152, 7.243, 8.364], [7.395, 0.229, 7.967], [2.162, 9.77, 5.28], [4.149, 7.168, 7.467], [7.429, 4.682, 5.484], [3.195, 5.057, 6.25], [1.643, 8.293, 5.663], [7.293, 2.523, 12.187], [4.328, 6.9, 10.075], [9.048, 9.944, 5.482], [7.467, 2.858, 7.397], [6.192, 8.648, 11.817], [4.411, 2.681, 11.54], [8.152, 1.588, 11.208], [4.41, 3.12, 7.394], [1.981, 0.748, 5.896], [4.367, 1.407, 10.526], [10.324, 4.068, 10.4], [5.494, 9.013, 8.756], [4.22, 0.032, 11.369], [7.337, 3.072, 5.789], [9.196, 7.953, 7.336], [1.437, 8.235, 7.26], [2.202, 8.966, 13.579], [3.748, 8.81, 13.122], [0.283, 7.602, 20.089], [1.894, -0.236, 23.435], [0.142, 6.162, 23.859], [9.51, 9.604, 15.479], [1.898, 9.01, 21.851], [6.612, 4.875, 16.478], [5.395, 9.018, 21.848], [8.894, -0.235, 23.433], [5.395, 6.49, 22.048], [9.015, 8.559, 19.546], [5.394, -0.233, 23.432], [5.56, 5.669, 19.265], [7.227, 7.85, 16.211], [5.394, 1.24, 22.042], [3.987, 8.036, 16.43], [7.146, 7.604, 22.331], [7.145, 3.722, 23.804], [5.394, 5.017, 23.436], [0.146, 2.35, 22.333], [3.646, 3.721, 23.808], [0.221, 2.362, 20.184], [6.845, 6.315, 17.86], [0.386, 1.296, 18.277], [7.557, 4.256, 18.553], [1.898, 2.696, 18.194], [0.45, 2.082, 16.07], [4.975, 0.085, 18.974], [0.145, 3.72, 23.804], [8.895, 6.486, 22.038], [8.959, 2.025, 18.147], [7.148, 6.164, 23.858], [7.124, 8.066, 20.205], [7.146, 2.354, 22.33], [1.895, 6.483, 22.045], [9.591, 4.294, 13.533], [3.644, 7.602, 22.335], [8.878, 3.298, 19.715], [7.145, 8.972, 23.806], [0.143, 8.969, 23.802], [7.099, 2.522, 20.321], [1.895, 1.233, 22.044], [8.06, 9.67, 18.12], [3.558, 8.083, 20.216], [3.643, 6.163, 23.863], [5.62, 3.798, 19.707], [8.896, 1.236, 22.044], [6.811, 0.734, 16.116], [3.7, 2.917, 20.081], [1.758, 3.927, 19.72], [3.644, 2.353, 22.333], [7.221, 2.846, 16.892], [1.233, -0.005, 16.986], [1.818, 9.0, 19.571], [1.894, 5.013, 23.437], [5.394, 3.768, 21.85], [3.644, 0.913, 23.859], [3.646, 8.971, 23.808], [3.723, 1.528, 18.373], [7.144, 0.914, 23.857], [8.892, 9.013, 21.848], [2.359, 8.297, 17.63], [5.314, 8.843, 19.686], [8.896, 3.763, 21.847], [0.145, 0.911, 23.862], [3.484, 1.46, 16.356], [0.254, 6.154, 18.118], [5.382, 2.72, 18.036], [8.894, 5.016, 23.431], [8.668, 6.738, 18.572], [0.146, 7.599, 22.33], [1.897, 3.762, 21.852], [3.593, 1.699, 13.86], [7.96, 4.176, 12.641], [4.58, 9.74, 15.76], [1.595, 3.292, 14.217], [10.351, 8.037, 17.374], [2.064, 5.576, 18.743], [-0.082, -0.445, 19.355], [5.754, 2.852, 15.273], [2.004, 1.607, 15.082], [3.907, 4.44, 13.963], [8.65, 3.165, 15.662], [4.975, 1.027, 15.018], [4.702, 6.448, 15.545], [1.633, -0.195, 14.364], [-0.206, 4.72, 19.439], [5.32, 7.86, 17.927], [0.775, 9.027, 16.093], [5.487, 4.852, 14.86], [9.025, 8.587, 11.854], [-0.128, 3.765, 15.131], [2.303, 0.381, 19.297], [7.811, 9.562, 16.324], [3.03, 3.462, 12.587], [5.716, 0.061, 13.544], [0.132, 5.19, 16.37], [6.722, 5.164, 13.603]]}, "run_times": ["melt and quench of 2 cells with the learned potential PET-MAD, 64 runs (170 atoms): 2,412 to 5,219 s each on 4 vCPUs (AMD EPYC, Intel Xeon).", "r²SCAN relaxation, 128 runs (170 atoms): 120 to 754 s each on 16 vCPUs (AMD EPYC, Intel Xeon).", "HSE06 single point, 4 runs (170 atoms): 473 to 785 s each on 16 vCPUs (AMD EPYC, Intel Xeon)."]}